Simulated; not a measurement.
{"formula": "ScPS4", "space_group": "P-1", "property": "refractive index and optical absorption", "method": {"name": "r²SCAN+rVV10 by independent particles, moved to HSE06's gap, without excitons, local fields, phonons or spin–orbit coupling", "program": "dft", "known_error": "In our tests on 54 crystals with direct gaps over 1.2 eV, it missed the refractive index measured below the gap by 3% on average, while Abbe numbers were about a quarter too high, and absorption near the edge was often only half the measured."}, "notes": ["Local fields would lower the index and the absorption most for light polarised perpendicular to its layers. In our tests on four layered semiconductors, that index less the one within the layers was 0.2 to 0.6 too high, so a large birefringence may be half the real one, and a small one many times too small or of the wrong sign.", "The onsets share the error of HSE06's gap. In our tests on 150 semiconductors to which it gave 1 to 4 eV, HSE06 missed the measured gap by 0.3 eV on average, and was up to about 1 eV too narrow in ionic ones.", "The remaining notes are on the crystal's structure and ground state.", "The gap in r²SCAN+rVV10 is typically 20 to 30% too narrow, by our tests."], "values": {"refractive_index_at_long_wavelengths": 2.4, "electronic_permittivity": 5.76, "refractive_index_at_589_nm": 2.53, "refractive_index_at_589_nm_by_polarisation": {"at 28° from c": 2.4, "at 24° from b": 2.52, "nearly perpendicular to the bc plane": 2.67}, "birefringence_at_long_wavelengths": 0.226, "birefringence_at_589_nm": 0.272, "abbe_number": 13, "onset_of_direct_absorption_at_1_per_μm_eV": 2.92, "onset_above_band_gap_eV": 0.19, "onset_of_direct_absorption_at_10_per_μm_eV": 3.66, "direct_absorption_at_589_nm_per_μm": 0, "efficiency_of_an_ideal_solar_cell_0.5_μm_thick_by_direct_absorption_percent": 4.7}, "structure": {"cell": {"a": 6.199, "b": 6.452, "c": 6.679, "alpha": 85.72, "beta": 88.61, "gamma": 81.59}, "sites": [["Sc", "2i", 0.2056, 0.1967, 0.0648], ["P", "2i", 0.3095, 0.7653, 0.8086], ["S", "2i", 0.0835, 0.0285, 0.7451], ["S", "2i", 0.1161, 0.5366, 0.7827], ["S", "2i", 0.4031, 0.7817, 0.0998], ["S", "2i", 0.423, 0.2612, 0.3677]], "relaxed_in": "r²SCAN+rVV10", "starting_structure": "a calculated one from the Materials Project"}, "ground_state": {"method": "r²SCAN+rVV10", "program": "dft", "energy_above_hull_meV_per_atom": 0, "magnetic_order": "none"}, "notes_on_the_results": {"notes": ["Every transition is moved up by 0.73 eV, which makes the least direct gap 2.89 eV, as in HSE06. The band gap in HSE06 is 2.73 eV, and without phonons nothing is absorbed between the two.", "The transition across r²SCAN+rVV10's least direct gap, at Γ, is forbidden or nearly so: its Kane energy 2|p|²/m is under 0.01 eV. The first transition at that point whose mean Kane energy is 1 eV or more lies 2.08 eV higher.", "Some polarisation reaches 1 per μm at 2.89 eV, and at 3.26 eV all of them do, a spread of 0.37 eV.", "Up to 10 eV, the mean ε₂, smoothed, has a peak of 7.7 at 5.0 eV.", "Sunlight (AM1.5G) offers 3.7 mA/cm² above the band gap of 2.73 eV, of which a film 500 nm thick on a mirror, with no reflection at its front, absorbs 2.1. With only the radiative loss of a perfect absorber with that gap, a film's efficiency would be 4.7%."]}, "run_times": {"this_property": ["HSE06 single point with band energies (12 atoms, 48 k-points, bands at 4 k-points): 2.4 min on 16 vCPUs (AMD EPYC).", "r²SCAN+rVV10 single point with independent-particle optics, 2 runs (12 atoms, 72 k-points): 13 s (1 k-point for the optics, 31 empty bands) and 2.0 min (60 empty bands) on 16 vCPUs.", "Together these used 73 vCPU-minutes."]}}